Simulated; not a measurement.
{"formula": "Nb4BSe5", "space_group": "C2/m", "property": "relaxed structure and formation energy", "method": {"name": "r²SCAN", "program": "dft", "known_error": "On compounds other than oxides and halides in our tests, it missed measured formation enthalpies by 0.06 eV per atom and volumes by 1.6% on average. Its competing phases and elements may have used any of our builds. Put on one zero, their energies agreed within 0.13 meV per atom in nine of ten, but about one magnetic run in fifty ended in another state."}, "notes": ["A learned potential took the relaxation's first steps, and DFT finished it. No distortion of lower symmetry was looked for, except any that an order of spins or orbitals brings, so the crystal may be unstable against one.", "The hull is built from a list of measured and predicted phases of these elements, in the same method. Most of those were relaxed by a learned potential and then loosely by DFT, which in a few left the potential's cell as it was.", "In our tests the cohesive energies of 22 transition metals missed by 0.4 eV per atom on average, and a compound carries its elements' errors in proportion.", "The states at the Fermi level are averaged over about 0.1 eV.", "A label such as Nb1 counts that element's sites, in the structure's order.", "The formation energy is relative to bcc Nb, α-rhombohedral B and trigonal Se.", "Our list of phases has no other structure of this formula, so none was compared."], "structure": {"cell": {"a": 16.023, "b": 3.481, "c": 7.26, "beta": 102.91}, "sites": [["Nb", "4i", 0.1391, 0, 0.0711], ["Nb", "4i", 0.4986, 0, 0.2081], ["B", "2a", 0, 0, 0], ["Se", "2c", 0, 0, 0.5], ["Se", "4i", 0.3291, 0, 0.1705], ["Se", "4i", 0.3376, 0, 0.6617]], "relaxed_in": "r²SCAN", "before_relaxation": {"source": "a calculated one from the Alexandria database", "space_group": "C2/m", "cell": {"a": 16.008, "b": 3.466, "c": 7.343, "beta": 102.68}, "sites": [["Nb", "4i", 0.1404, 0, 0.0707], ["Nb", "4i", 0.498, 0, 0.2065], ["B", "2a", 0, 0, 0], ["Se", "2c", 0, 0, 0.5], ["Se", "4i", 0.3283, 0, 0.1748], ["Se", "4i", 0.3381, 0, 0.66]]}}, "values": {"formation_energy_eV_per_atom": -0.973, "energy_above_hull_meV_per_atom": 33, "cohesive_energy_eV_per_atom": 5.43, "band_gap_eV": 0.0, "states_at_fermi_level_per_eV_per_atom": 0.21, "unenhanced_sommerfeld_coefficient_mJ_per_K2_per_mol_of_atoms": 0.49, "density_g_per_cm3": 6.54, "volume_Å3_per_atom": 19.74, "magnetic_order": "none", "dimensions_of_bonding": 3, "is_polar": false, "nearest_neighbours_Å": {"Nb–B": 2.17, "Nb–Se": 2.57}, "neighbours": {"Nb1": "1 B at 2.17 Å, 5 Se (2 at 2.57, 2 at 2.60 and 1 at 2.97 Å) and 4 Nb (2 at 3.16 and 2 at 3.18 Å) [NbBSe₅ octahedron, uneven bonds, angles 80 to 101°]", "Nb2": "2 B at 2.31 Å (98° apart), 4 Se (1 at 2.58, 1 at 2.67 and 2 at 2.74 Å) and 5 Nb (1 at 3.03, 2 at 3.16 and 2 at 3.18 Å) [NbB₂Se₄ octahedron, angles 79 to 98°]", "B": "6 Nb (2 at 2.17 and 4 at 2.31 Å)", "Se1": "4 Nb at 2.74 Å", "Se2": "4 Nb (2 at 2.60, 1 at 2.67 and 1 at 2.97 Å)", "Se3": "3 Nb (2 at 2.57 and 1 at 2.58 Å)"}, "lowest_mixture_of_other_formulas": [{"formula": "Nb5Se8", "space_group": "P6_3/mmc", "share_of_atoms": 0.812, "formation_energy_eV_per_atom": -1.043, "structure_is_by_analogy": true}, {"formula": "Nb5B6", "space_group": "Cmmm", "share_of_atoms": 0.138, "formation_energy_eV_per_atom": -0.842, "structure_is_from": "the Materials Project"}, {"formula": "NbB", "space_group": "Cmcm", "share_of_atoms": 0.05, "formation_energy_eV_per_atom": -0.851, "structure_is_from": "the Materials Project"}], "energy_above_that_mixture_meV_per_atom": 33}, "notes_on_the_results": {"notes": ["Through its 5 Se, Nb1 shares edges with 4 Nb, and corners with 5 Nb (Nb–Se–Nb 74 to 172°). Through its 4 Se, Nb2 shares an edge with 1 Nb, and corners with 9 Nb (Nb–Se–Nb 74 to 180°). That count leaves out B.", "No lower state came from starting with parallel spins."]}, "run_times": {"relaxation_and_ground_state": ["The learned potential PET-MAD, first guess at the structure, which DFT may not use (10 atoms): 14 s on 4 vCPUs (AMD EPYC).", "r²SCAN single point, 2 runs (10 atoms): 15 s (60 k-points, spin-polarised) and 16 s (200 k-points, light settings) on 4 vCPUs (AMD EPYC).", "r²SCAN single point, 3 runs (10 atoms): from 10 s (200 k-points, spin-polarised, light settings) to 14 s (540 k-points) on 16 vCPUs (AMD EPYC), summing to 36 s.", "r²SCAN relaxation (10 atoms, 225 k-points, 6 steps): 16 s on 16 vCPUs (AMD EPYC).", "r²SCAN single point with band energies (10 atoms, 240 k-points, bands at 333 k-points): 15 s on 16 vCPUs (AMD EPYC).", "Together these used 21 vCPU-minutes."]}}